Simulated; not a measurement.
{"series": "Ions by the loss of X from Ge(NH2)X, in the gas", "what_changes": "the ligand X", "about": "These values are gathered from the members' own records, and the series may have further members that aren't given here. A pair of members is compared in the methods that have both. The methods disagree on it if two put it in opposite orders, each by more than any stated margin, and it's otherwise too close to tell if one is within that margin. Signs are counted likewise. A percentage is null where the mean size is within the margin. Agreement between methods doesn't show that they're right.", "quantities": [{"quantity": "the threshold at 0 K of dissociative attachment, with the electron on what is lost, in eV", "methods_and_checks": ["A threshold is the least energy that an electron has to bring for the parts at rest, with no barrier or resonance calculated, and a negative one means that the step gives out energy. Single points in PySCF, in a triple-zeta basis with diffuse functions (quadruple zeta for CCSD(T)), on ωB97X-D3(BJ) structures, with a shared spin–orbit shift and, unless the value is vertical, zero-point energy. A member may never have been made. Each ion has the lowest form that any start reached. Other isomers weren't searched for, and may lie lower. Thresholds of attachment aren't checked against measurements."], "members": [{"member": "e⁻ + GeH(NH2) → Ge(NH2) + H⁻ (X = H)", "ωB97M-V": 2.16, "PBE0-D3(BJ)": 2.24, "r²SCAN-D4": 2.18, "B2GP-PLYP-D3(BJ)": 2.34, "CCSD(T)": 2.23}, {"member": "e⁻ + GeMe(NH2) → Ge(NH2) + CH3⁻ (X = Me)", "ωB97M-V": 2.69, "PBE0-D3(BJ)": 2.75, "r²SCAN-D4": 2.67, "B2GP-PLYP-D3(BJ)": 2.75, "CCSD(T)": 2.69}, {"member": "e⁻ + GeF(NH2) → Ge(NH2) + F⁻ (X = F)", "ωB97M-V": 2.18, "PBE0-D3(BJ)": 2.14, "r²SCAN-D4": 2.2, "B2GP-PLYP-D3(BJ)": 2.14, "CCSD(T)": 2.18}, {"member": "e⁻ + GeCl(NH2) → Ge(NH2) + Cl⁻ (X = Cl)", "ωB97M-V": 0.61, "PBE0-D3(BJ)": 0.65, "r²SCAN-D4": 0.63, "B2GP-PLYP-D3(BJ)": 0.64, "CCSD(T)": 0.62}, {"member": "e⁻ + Ge(NH2)2 → Ge(NH2) + NH2⁻ (X = NH2, amido)", "ωB97M-V": 2.93, "PBE0-D3(BJ)": 2.96, "r²SCAN-D4": 2.91, "B2GP-PLYP-D3(BJ)": 2.94, "CCSD(T)": 2.89}, {"member": "e⁻ + Ge(NH2)(dmamp) → Ge(NH2) + dmamp⁻ (X = dmamp, 1-dimethylamino-2-methyl-2-propoxo)", "ωB97M-V": 2.19, "PBE0-D3(BJ)": 2.18, "r²SCAN-D4": 2.1, "B2GP-PLYP-D3(BJ)": 2.3}], "agreement": {"margin": 0.05, "all methods": {"on_each_member's_sign": {"agree": 6, "disagree": 0}, "on_each_pair's_order": {"agree": 12, "disagree": 1, "too_close_to_tell": 2}}, "PBE0-D3(BJ) against ωB97M-V": {"on_each_member's_sign": {"agree": 6, "disagree": 0}, "on_each_pair's_order": {"agree": 12, "disagree": 0, "too_close_to_tell": 3}, "mean_difference": 0.0267, "mean_absolute_difference_as_percent_of_the_mean_size": 2.0, "mean_absolute_difference_in_changes_between_members_as_percent_of_their_mean_size": 6.2}, "r²SCAN-D4 against ωB97M-V": {"on_each_member's_sign": {"agree": 6, "disagree": 0}, "on_each_pair's_order": {"agree": 12, "disagree": 0, "too_close_to_tell": 3}, "mean_difference": -0.0117, "mean_absolute_difference_as_percent_of_the_mean_size": 1.5, "mean_absolute_difference_in_changes_between_members_as_percent_of_their_mean_size": 5.4}, "B2GP-PLYP-D3(BJ) against ωB97M-V": {"on_each_member's_sign": {"agree": 6, "disagree": 0}, "on_each_pair's_order": {"agree": 12, "disagree": 0, "too_close_to_tell": 3}, "mean_difference": 0.0583, "mean_absolute_difference_as_percent_of_the_mean_size": 3.4, "mean_absolute_difference_in_changes_between_members_as_percent_of_their_mean_size": 10.8}, "CCSD(T) against ωB97M-V": {"on_each_member's_sign": {"agree": 5, "disagree": 0}, "on_each_pair's_order": {"agree": 9, "disagree": 0, "too_close_to_tell": 1}, "mean_difference": 0.008, "mean_absolute_difference_as_percent_of_the_mean_size": 1.1, "mean_absolute_difference_in_changes_between_members_as_percent_of_their_mean_size": 4.4}}}, {"quantity": "the threshold at 0 K of dissociative ionisation, in eV", "methods_and_checks": ["A threshold is the least energy that an electron has to bring for the parts at rest, with no barrier or resonance calculated, and a negative one means that the step gives out energy. Single points in PySCF, in a triple-zeta basis with diffuse functions (quadruple zeta for CCSD(T)), on ωB97X-D3(BJ) structures, with a shared spin–orbit shift and, unless the value is vertical, zero-point energy. A member may never have been made. Each ion has the lowest form that any start reached. Other isomers weren't searched for, and may lie lower. The check that follows covers only the members that are marked as within it. On 16 measured thresholds of dissociative ionisation (of halomethanes, three hydrides and three carbonyls), ωB97M-V is off by a mean of 0.25 eV (2.1%), which passes the limit of 3% that was set beforehand, as do its trends."], "members": [{"member": "e⁻ + GeH(NH2) → Ge(NH2)⁺ + H + 2 e⁻ (X = H)", "ωB97M-V": 9.68, "PBE0-D3(BJ)": 9.71, "r²SCAN-D4": 9.83, "B2GP-PLYP-D3(BJ)": 9.66, "CCSD(T)": 9.79}, {"member": "e⁻ + GeMe(NH2) → Ge(NH2)⁺ + CH3 + 2 e⁻ (X = Me)", "ωB97M-V": 9.5, "PBE0-D3(BJ)": 9.57, "r²SCAN-D4": 9.52, "B2GP-PLYP-D3(BJ)": 9.5, "CCSD(T)": 9.59}, {"member": "e⁻ + GeF(NH2) → Ge(NH2)⁺ + F + 2 e⁻ (X = F)", "ωB97M-V": 12.27, "PBE0-D3(BJ)": 12.26, "r²SCAN-D4": 12.47, "B2GP-PLYP-D3(BJ)": 12.3, "CCSD(T)": 12.37}, {"member": "e⁻ + GeCl(NH2) → Ge(NH2)⁺ + Cl + 2 e⁻ (X = Cl)", "ωB97M-V": 10.95, "PBE0-D3(BJ)": 11.06, "r²SCAN-D4": 11.18, "B2GP-PLYP-D3(BJ)": 10.96, "CCSD(T)": 10.99}, {"member": "e⁻ + Ge(NH2)2 → Ge(NH2)⁺ + NH2 + 2 e⁻ (X = NH2, amido)", "ωB97M-V": 10.36, "PBE0-D3(BJ)": 10.39, "r²SCAN-D4": 10.42, "B2GP-PLYP-D3(BJ)": 10.39, "CCSD(T)": 10.45}, {"member": "e⁻ + Ge(NH2)(dmamp) → Ge(NH2)⁺ + dmamp + 2 e⁻ (X = dmamp, 1-dimethylamino-2-methyl-2-propoxo)", "ωB97M-V": 10.89, "PBE0-D3(BJ)": 10.81, "r²SCAN-D4": 10.76, "B2GP-PLYP-D3(BJ)": 11.14}], "agreement": {"margin": 0.05, "all methods": {"on_each_member's_sign": {"agree": 6, "disagree": 0}, "on_each_pair's_order": {"agree": 14, "disagree": 1}}, "PBE0-D3(BJ) against ωB97M-V": {"on_each_member's_sign": {"agree": 6, "disagree": 0}, "on_each_pair's_order": {"agree": 15, "disagree": 0}, "mean_difference": 0.025, "mean_absolute_difference_as_percent_of_the_mean_size": 0.5, "mean_absolute_difference_in_changes_between_members_as_percent_of_their_mean_size": 6.5}, "r²SCAN-D4 against ωB97M-V": {"on_each_member's_sign": {"agree": 6, "disagree": 0}, "on_each_pair's_order": {"agree": 15, "disagree": 0}, "mean_difference": 0.0883, "mean_absolute_difference_as_percent_of_the_mean_size": 1.2, "mean_absolute_difference_in_changes_between_members_as_percent_of_their_mean_size": 13.4}, "B2GP-PLYP-D3(BJ) against ωB97M-V": {"on_each_member's_sign": {"agree": 6, "disagree": 0}, "on_each_pair's_order": {"agree": 14, "disagree": 1}, "mean_difference": 0.05, "mean_absolute_difference_as_percent_of_the_mean_size": 0.5, "mean_absolute_difference_in_changes_between_members_as_percent_of_their_mean_size": 8.0}, "CCSD(T) against ωB97M-V": {"on_each_member's_sign": {"agree": 5, "disagree": 0}, "on_each_pair's_order": {"agree": 10, "disagree": 0}, "mean_difference": 0.086, "mean_absolute_difference_as_percent_of_the_mean_size": 0.8, "mean_absolute_difference_in_changes_between_members_as_percent_of_their_mean_size": 2.2}}}, {"quantity": "the threshold at 0 K of dissociative attachment, with the electron on what remains, in eV", "methods_and_checks": ["A threshold is the least energy that an electron has to bring for the parts at rest, with no barrier or resonance calculated, and a negative one means that the step gives out energy. Single points in PySCF, in a triple-zeta basis with diffuse functions (quadruple zeta for CCSD(T)), on ωB97X-D3(BJ) structures, with a shared spin–orbit shift and, unless the value is vertical, zero-point energy. A member may never have been made. Each ion has the lowest form that any start reached. Other isomers weren't searched for, and may lie lower. Thresholds of attachment aren't checked against measurements."], "members": [{"member": "e⁻ + GeH(NH2) → Ge(NH2)⁻ + H (X = H)", "ωB97M-V": 2.76, "PBE0-D3(BJ)": 2.54, "r²SCAN-D4": 2.51, "B2GP-PLYP-D3(BJ)": 2.69, "CCSD(T)": 2.72}, {"member": "e⁻ + GeMe(NH2) → Ge(NH2)⁻ + CH3 (X = Me)", "ωB97M-V": 2.59, "PBE0-D3(BJ)": 2.4, "r²SCAN-D4": 2.19, "B2GP-PLYP-D3(BJ)": 2.54, "CCSD(T)": 2.51}, {"member": "e⁻ + GeF(NH2) → Ge(NH2)⁻ + F (X = F)", "ωB97M-V": 5.36, "PBE0-D3(BJ)": 5.08, "r²SCAN-D4": 5.14, "B2GP-PLYP-D3(BJ)": 5.33, "CCSD(T)": 5.29}, {"member": "e⁻ + GeCl(NH2) → Ge(NH2)⁻ + Cl (X = Cl)", "ωB97M-V": 4.04, "PBE0-D3(BJ)": 3.89, "r²SCAN-D4": 3.86, "B2GP-PLYP-D3(BJ)": 3.99, "CCSD(T)": 3.91}, {"member": "e⁻ + Ge(NH2)2 → Ge(NH2)⁻ + NH2 (X = NH2, amido)", "ωB97M-V": 3.44, "PBE0-D3(BJ)": 3.22, "r²SCAN-D4": 3.1, "B2GP-PLYP-D3(BJ)": 3.43, "CCSD(T)": 3.38}, {"member": "e⁻ + Ge(NH2)(dmamp) → Ge(NH2)⁻ + dmamp (X = dmamp, 1-dimethylamino-2-methyl-2-propoxo)", "ωB97M-V": 3.97, "PBE0-D3(BJ)": 3.64, "r²SCAN-D4": 3.44, "B2GP-PLYP-D3(BJ)": 4.17}], "agreement": {"margin": 0.05, "all methods": {"on_each_member's_sign": {"agree": 6, "disagree": 0}, "on_each_pair's_order": {"agree": 14, "disagree": 1}}, "PBE0-D3(BJ) against ωB97M-V": {"on_each_member's_sign": {"agree": 6, "disagree": 0}, "on_each_pair's_order": {"agree": 15, "disagree": 0}, "mean_difference": -0.232, "mean_absolute_difference_as_percent_of_the_mean_size": 6.3, "mean_absolute_difference_in_changes_between_members_as_percent_of_their_mean_size": 6.4}, "r²SCAN-D4 against ωB97M-V": {"on_each_member's_sign": {"agree": 6, "disagree": 0}, "on_each_pair's_order": {"agree": 15, "disagree": 0}, "mean_difference": -0.32, "mean_absolute_difference_as_percent_of_the_mean_size": 8.7, "mean_absolute_difference_in_changes_between_members_as_percent_of_their_mean_size": 13.1}, "B2GP-PLYP-D3(BJ) against ωB97M-V": {"on_each_member's_sign": {"agree": 6, "disagree": 0}, "on_each_pair's_order": {"agree": 14, "disagree": 1}, "mean_difference": -0.00167, "mean_absolute_difference_as_percent_of_the_mean_size": 1.9, "mean_absolute_difference_in_changes_between_members_as_percent_of_their_mean_size": 8.2}, "CCSD(T) against ωB97M-V": {"on_each_member's_sign": {"agree": 5, "disagree": 0}, "on_each_pair's_order": {"agree": 10, "disagree": 0}, "mean_difference": -0.076, "mean_absolute_difference_as_percent_of_the_mean_size": 2.1, "mean_absolute_difference_in_changes_between_members_as_percent_of_their_mean_size": 2.9}}}]}